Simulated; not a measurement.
{"step": "CH2CH* → C2H2* + H*", "face": "CoAl(110)", "about": "Part of a network of reactions for the thermal atomic layer deposition of CoAl on itself. The slab was cut from the crystal at rev-vdW-DF2's lattice (a = 2.839 Å), and is 6.2 Å thick, with its lowest 50% of atoms held and Al and Co outermost. It's the face that NiAl and RhAl have lowest in rev-vdW-DF2, and its surface energy is 5% above that of CoAl's own lowest, (210), at the middle of the film's range of chemical potentials. In rev-vdW-DF2's tests of this slab with Cl, CO and an adatom, a finer k-mesh than the energies' moved an energy of adsorption by up to 0.02 eV (0.8%), a wider cell (where the site was the same) by 0.006 eV (0.3%), and more held layers by 0.04 eV (1.9%), where the percentages are of those energies' mean size. The clean slab has no moment in rev-vdW-DF2, but r²SCAN+rVV10 has a magnetic state that is 41 meV an atom lower, which isn't used.", "method": "Plane-wave PAW DFT in our DFT code. rev-vdW-DF2 made the structures and vibrations, from starts that learned potentials proposed, and r²SCAN+rVV10, optB88-vdW and RPBE are single points on those structures. optB88-vdW is close kin to rev-vdW-DF2, so their agreement shows little, and RPBE has no dispersion, so it binds large fragments too weakly. A star marks what is adsorbed. Each fragment is alone in its cell on a clean face, where a film that grows is crowded and rough. Energies are electronic, with no zero-point energy unless they say so. The slab is Al32Co32, with its lowest 32 atoms held, in a cell of 0.91 nm² by 22.5 Å, with a dipole correction. Its k-mesh is 2×2 shifted for structures and 3×3 shifted for energies, which are extrapolated from a Gaussian smearing of 0.2 eV. Each energy had a search for lower electronic states. rev-vdW-DF2's also tested for a magnet, and the other methods have spin only where it found one. Wavenumbers are with the slab held still, so by the reduced mass the stretch of a bond to one of its atoms is too low, by up to about half where that atom is much the lighter. Reactants and products are each at their lowest found, and apart, from runs that aren't among those timed here. Atoms count as bonded within 1.22 times the sum of their covalent radii plus 0.1 Å, and hollows of different stacking aren't told apart.", "search": "The learned potential PET-MAD began 18 scans and 40 guesses with the bonds half made, and refined the lowest, which it also tried at 24 other places. Another learned potential climbed from 32 copies of the lowest tops. DFT tried 4 of the lowest paths, and a lower one may exist. Moves between sites and conformers are taken to be faster than the step. One calculator jumped between all these structures, which is the likely cause of any warning on its trajectory's energy.", "known_errors": ["Against 15 barriers of small molecules on Ru, Rh, Ir and NiAl, derived from measurements (three are those of functionals that match molecular beams, one of them RPBE), the mean absolute error was 0.41 eV (46% of the mean size) in rev-vdW-DF2, 0.50 (55%) in r²SCAN+rVV10, 0.35 (39%) in optB88-vdW and 0.16 (18%) in RPBE. On average rev-vdW-DF2 put the 7 from the gas 0.56 eV (77%) too low, the 5 splittings on the surface 0.29 eV (31%) too low and the 3 recombinations 0.28 eV (22%) too high. In rev-vdW-DF2, 29 differences between them of over 0.2 eV (0.87 on average) were 58% off, and 86% had the right sign. So rev-vdW-DF2 missed our pass mark (0.2 eV and 25%, with differences under 50% off and 85% right in sign). RPBE met it. Trends between faces are barely tested. No measured case had a halogen, a precursor or a large ligand, or was on Mo or a silicide.", "A random 162 steps were searched again on PET-MAD alone, about three times as hard and from another seed. In rev-vdW-DF2 its top was over 0.1 eV lower (about 14% of a typical barrier) in 24, and that much higher in 11. Only 10 of the lower ones were converged saddles that lead to the products, and those were at most 0.5 eV lower.", "As a test of the program alone, VASP made r²SCAN+rVV10 single points on the same structures for 1099 steps of smaller fragments without spin. Its barriers differed from our DFT code's by a mean 0.004 eV (0.6% of their mean size), and by at most 0.03."], "outcome": "The top is a saddle that was converged on DFT's forces, with a negative curvature along its mode. DFT relaxations from its two sides gave the structures before and after it. Those could stop at 0.05 eV/Å, so either may be a shelf and no true minimum.", "top_above_the_reactants_eV": {"rev-vdW-DF2": 0.49, "r²SCAN+rVV10": 0.49, "optB88-vdW": 0.52, "RPBE": 0.6, "range": "0.11 eV, 21% of their mean size (0.03 eV without RPBE)"}, "reaction_energy_eV": {"rev-vdW-DF2": -0.78, "r²SCAN+rVV10": -0.98, "optB88-vdW": -0.72, "RPBE": -0.63, "range": "0.35 eV, 45% of their mean size (0.26 eV without RPBE)", "signs": "agree"}, "rates": {"about": "By transition-state theory, at kT/h over the highest in free energy of the top and the two sides, with no tunnelling, diffusion or count of equivalent paths. Where two fragments meet, a constant is per site, and is to be multiplied by both coverages. The adsorbate's atoms vibrate harmonically on a rigid slab, with imaginary modes and those under 50 cm⁻¹ raised to that, which understates the entropy of what is loosely bound.", "°C": [200, 300, 400], "forward": {"rev-vdW-DF2_zero_point_change_to_the_top_eV": -0.13, "rev-vdW-DF2_prefactor_over_the_top_at_300_°C_per_s": "6.7e+12", "log10_rate_constant_per_s": {"rev-vdW-DF2": [8.9, 9.7, 10.2], "r²SCAN+rVV10": [9.0, 9.7, 10.2], "optB88-vdW": [8.6, 9.4, 10.0], "RPBE": [7.8, 8.7, 9.4], "range": [1.2, 1.0, 0.8], "range_without_RPBE": [0.4, 0.3, 0.2]}}, "backward": {"rev-vdW-DF2_zero_point_change_to_the_top_eV": 0.0, "rev-vdW-DF2_prefactor_over_the_top_at_300_°C_per_s": "8.9e+12", "log10_rate_constant_per_s": {"rev-vdW-DF2": [-0.6, 1.8, 3.5], "r²SCAN+rVV10": [-2.8, 0.0, 2.0], "optB88-vdW": [-0.3, 2.0, 3.7], "RPBE": [-0.2, 2.2, 3.8], "range": [2.6, 2.2, 1.8], "range_without_RPBE": [2.5, 2.0, 1.7]}}}, "in_rev-vdW-DF2": {"apart": {"CH2CH*": "C to 1 Al and 2 Co; C to 1 Co", "C2H2*": "C to 1 Al and 2 Co (×2)", "H*": "H to 2 Co"}, "along_the_path": {"before": {"eV_against_the_top_on_the_structures_mesh": -0.11, "parting_C3–H4_Å": 1.21, "bonded": "C to 1 Al and 1 Co; C to 1 Al and 2 Co; H to 1 Co"}, "top": {"eV_against_the_top_on_the_structures_mesh": 0.0, "parting_C3–H4_Å": 1.56, "bonded": "C to 1 Al and 1 Co; C to 1 Al and 2 Co; H to 1 Co"}, "after": {"eV_against_the_top_on_the_structures_mesh": -1.06, "parting_C3–H4_Å": 3.03, "bonded": "C to 1 Al and 2 Co (×2); H to 2 Co"}}, "at_the_top": {"bonds_to_the_slab_Å": {"C1–Co(s)": [2.0], "C1–Al(s)": [2.02], "C3–Co(s)": [1.99, 2.08], "C3–Al(s)": [2.43], "H4–Co(s)": [1.52]}, "own_bonds_Å": {"C1–H2": 1.1, "C1–C3": 1.42, "C3–H5": 1.1}, "bader_charge_e": -1.22, "bader_charges_e": {"C1": -0.76, "H2": 0.04, "C3": -0.46, "H4": -0.08, "H5": 0.04}, "work_function_eV": {"clean": 5.0, "with_it": 4.66}, "d_band_centre_of_the_bonded_atoms_when_clean_eV": -0.72, "largest_move_of_a_slab_atom_Å": 0.19, "wavenumbers_cm-1": "704i 202 274 343 471 524 564 738 910 1011 1152 1178 1884 2922 3010", "structure_Å": "C1 0.00 0.00 1.51; H2 0.21 0.62 2.39; C3 0.45 -1.34 1.41; H4 -0.78 -2.31 1.36; H5 1.01 -1.80 2.24; Al(s) -1.42 0.12 0.08; Co(s) 1.17 -0.12 -0.12; Al(s) 2.10 -2.38 -0.03; Co(s) -0.38 -2.34 -0.10"}}, "run_times": ["a search for a fragment's poses with the learned potential PET-MAD (69 atoms): 129 s on 16 vCPUs (Intel Xeon).", "a search for a step's saddles with the learned potential PET-MAD (69 atoms): 959 s on 16 vCPUs (AMD EPYC).", "rev-vdW-DF2 search for a saddle and its ends in our DFT code, with the learned potential PET-MAD choosing the steps, 2 runs (69 atoms): 474 to 699 s each on 16 vCPUs (AMD EPYC).", "rev-vdW-DF2 relaxation of a slab in our DFT code (64 atoms): 17 s on 16 vCPUs (AMD EPYC).", "rev-vdW-DF2 single point on a slab in our DFT code, with a search for lower electronic states, 3 runs (64 to 69 atoms): 11 to 349 s each on 16 vCPUs (AMD EPYC).", "r²SCAN+rVV10 single point on a slab in our DFT code, with a search for lower electronic states, 2 runs (64 to 69 atoms): 62 to 234 s each on 16 vCPUs (AMD EPYC, Intel Xeon).", "optB88-vdW single point on a slab in our DFT code, with a search for lower electronic states, 2 runs (64 to 69 atoms): 23 to 46 s each on 16 vCPUs (AMD EPYC).", "RPBE single point on a slab in our DFT code, with a search for lower electronic states, 2 runs (64 to 69 atoms): 15 to 33 s each on 16 vCPUs (AMD EPYC).", "searches for saddles and their ends with a learned potential, and not DFT (69 atoms): 32 s on one shared H100.", "rev-vdW-DF2 force constants of an adsorbate by finite differences in our DFT code (69 atoms): 297 s on 16 vCPUs (AMD EPYC)."]}